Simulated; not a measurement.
{"fragment": "Mo", "formula": "Mo", "covered_by": "Si*, 18 in the cell, or 16.2 a nm²", "face": "Mo(321)", "about": "Part of a network of reactions for the thermal atomic layer deposition of Mo on itself. The slab was cut from the crystal at rev-vdW-DF2's lattice (a = 3.149 Å), and is 8.2 Å thick, with its lowest 45% of atoms held. It has narrow (110) terraces, between close-packed steps. In rev-vdW-DF2's tests of this slab with Cl, CO and an adatom, a finer k-mesh than the energies' moved an energy of adsorption by up to 0.02 eV (0.9%), a wider cell (where the site was the same) by 0.010 eV (0.5%), and more held layers by 0.007 eV (0.4%), where the percentages are of those energies' mean size.", "method": "Plane-wave PAW DFT in our DFT code. rev-vdW-DF2 made the structures and vibrations, from starts that learned potentials proposed, and r²SCAN+rVV10, optB88-vdW and RPBE are single points on those structures. optB88-vdW is close kin to rev-vdW-DF2, so their agreement shows little. RPBE has no dispersion, so it binds large fragments too weakly, to the slab and to each other. A star marks what is adsorbed. Energies are electronic, with no zero-point energy unless they say so. PET-MAD ran with D3 dispersion. The slab is Mo66, with its lowest 30 atoms held, in a cell of 1.11 nm² by 25 Å, with a dipole correction. Its k-mesh is 2×2 shifted for structures and 3×3 for energies, which are extrapolated from a Gaussian smearing of 0.2 eV. Each energy had a search for lower electronic states. rev-vdW-DF2's also tested for a magnet, and the other methods have spin only where it found one. In a bond or a structure the slab's atoms are marked (s) and the layer's (l), and z is from the slab's highest atom under the layer alone. Atoms count as bonded within 1.22 times the sum of their covalent radii plus 0.1 Å, and hollows of different stacking aren't told apart. Wavenumbers are with the slab held still, so by the reduced mass the stretch of a bond to one of its atoms is too low, by up to about half where that atom is much the lighter. The layer is held still too, so the stretch of a heavy atom's bond to one of its light atoms can be several times too low. The layer serves as the surface. Its atoms stay near their places in the lowest arrangement found in which all touch the slab, and none of the slab's moves by over about 1.8 Å. Each energy is taken against that layer alone. Whatever the equation names is added to the whole layer. Whether such a layer would form, or last at a process's temperature, isn't tested here.", "the_layer_alone_in_rev-vdW-DF2": {"copies_by_their_bonds": {"Si to 3 Mo": 5, "Si to 2 Mo": 4, "Si to 6 Mo": 4, "Si to 1 Mo": 2, "Si to 4 Mo": 2, "Si to 5 Mo": 1}, "contacts_of_bonding_length_between_copies": {"Si–Si": 29}}, "known_errors": ["Against 9 binding energies of H, O and small molecules on Ru, Rh and Ir, derived from measurements, the mean absolute error was 0.33 eV (29% of the mean size) in rev-vdW-DF2, 0.49 (43%) in r²SCAN+rVV10, 0.33 (29%) in optB88-vdW and 0.29 (25%) in RPBE. In rev-vdW-DF2, all of them were too strong. RPBE's error is mostly that of NH₃ and two alkanes, which it binds too weakly or not at all. In rev-vdW-DF2, 7 differences between them of over 0.2 eV (0.61 on average) were 25% off, and 100% had the right sign. So rev-vdW-DF2 missed our pass mark (0.2 eV and 25%, with differences under 50% off and 85% right in sign). Trends between faces are barely tested. No measured case had a halogen, a precursor or a large ligand, or was on Mo or a compound.", "That check is of clean faces. Among spectators only two values were checked, water's binding among O on Ru and CO's barrier to burning among O on Rh (with 0.44 of a layer, against the measured 0.5), and the mean absolute error was 0.18 eV (20% of the mean size) in rev-vdW-DF2, 0.33 (37%) in r²SCAN+rVV10, 0.18 (21%) in optB88-vdW and 0.27 (30%) in RPBE. These are too few for a pass.", "A lower arrangement may exist. A fragment that is no step's reactant has seldom had such a start.", "Of 161 random states and tops on covered faces, a search twice as long from another seed found one lower by over 0.1 eV for 29 (18%), by 1.12 eV at most, and only a higher one for 25. It found one for 1 of the 2 that had none.", "In 14 random cases with no spin in the narrower cells, VASP's r²SCAN+rVV10 gave the saddles' heights over their two ends within 0.008 eV of this program's on average (1.0% of their mean size), and 0.04 eV at worst."], "search": "The learned potential PET-MAD relaxed 32 starts. Another learned potential relaxed the lowest again, with more starts. DFT relaxed 3 of the proposed structures.", "reaction": "Mo(solid) → Mo*", "its_energy_eV": {"covered": {"rev-vdW-DF2": 0.16, "r²SCAN+rVV10": 0.1, "optB88-vdW": 0.2, "RPBE": -0.05, "range": "0.25 eV, 196% of their mean size (0.10 eV without RPBE)", "signs": "differ, but only by RPBE's"}, "clean": {"rev-vdW-DF2": 0.53, "r²SCAN+rVV10": 0.58, "optB88-vdW": 0.5, "RPBE": 0.5}}, "rise_from_the_clean_face_eV": {"rev-vdW-DF2": -0.36, "r²SCAN+rVV10": -0.49, "optB88-vdW": -0.3, "RPBE": -0.55, "range": "0.25 eV, 59% of their mean size (0.19 eV without RPBE)", "signs": "agree"}, "in_rev-vdW-DF2": {"bonded": "Mo to 2 Mo and 6 Si", "bonded_on_the_clean_face": "Mo to 6 Mo", "bonds_to_the_slab_Å": {"Mo1–Si(l)": [2.33, 2.44, 2.52, 2.55, 2.57, 2.68], "Mo1–Mo(s)": [3.23, 3.41]}, "bader_charge_e": 0.1, "work_function_eV": {"the_layer_alone": 4.81, "with_it": 4.71}, "wavenumbers_cm-1": "188 190 222", "structure_Å": "Mo1 0.00 0.00 2.06; Mo(s) 1.02 0.94 -0.86; Mo(s) -1.77 -2.02 -0.04; Si(l) -2.53 -0.35 2.35; Si(l) 1.05 -1.45 0.39; Si(l) -0.15 -2.51 2.27; Si(l) 2.20 1.22 1.62; Si(l) 0.10 2.58 1.34; Si(l) -1.41 0.66 0.33"}, "doubts": ["Some of these results are doubtful; see the notes after them."], "notes_on_the_results": {"doubts": ["Mo* moves distant atoms of the slab or the layer by up to 0.83 Å, so its energy may include a change of the face itself."]}, "run_times": ["a search for a fragment's layers with the learned potential PET-MAD (92 atoms): 1,812 s on 16 vCPUs (AMD EPYC).", "anneals by molecular dynamics, and relaxations with a learned potential, and not DFT (84 atoms): 105 s on one shared H100.", "relaxations with a learned potential, and not DFT, 2 runs (84 to 85 atoms): 1 to 9 s each on one shared H100.", "rev-vdW-DF2 relaxation of a slab in our DFT code, 8 runs (84 to 85 atoms): 107 to 318 s each on 16 vCPUs (AMD EPYC, Intel Xeon).", "rev-vdW-DF2 single point on a slab in our DFT code, with a search for lower electronic states, 3 runs (84 to 85 atoms): 36 to 763 s each on 16 vCPUs (AMD EPYC, Intel Xeon).", "a search for a fragment's poses with the learned potential PET-MAD (85 atoms): 140 s on 16 vCPUs (Intel Xeon).", "r²SCAN+rVV10 single point on a slab in our DFT code, with a search for lower electronic states, 2 runs (84 to 85 atoms): 276 to 307 s each on 16 vCPUs (AMD EPYC, Intel Xeon).", "optB88-vdW single point on a slab in our DFT code, with a search for lower electronic states, 2 runs (84 to 85 atoms): 64 to 125 s each on 16 vCPUs (AMD EPYC, Intel Xeon).", "RPBE single point on a slab in our DFT code, with a search for lower electronic states, 2 runs (84 to 85 atoms): 60 to 69 s each on 16 vCPUs (AMD EPYC, Intel Xeon).", "rev-vdW-DF2 force constants of an adsorbate by finite differences in our DFT code (85 atoms): 135 s on 16 vCPUs (AMD EPYC)."]}